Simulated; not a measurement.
{"formula": "La4CuAl", "space_group": "P2_1/m", "property": "optical response and colour of a metal", "method": {"name": "r²SCAN", "program": "dft", "known_error": "In our tests on 21 metals, its reflectance near 633 nm missed the measured one by 4 percentage points in the median, but by 19 to 28 in copper, TiN and AuAl₂, and in an earlier test by 38 in VN."}, "notes": ["The spectrum is that of independent particles, without local fields or spin–orbit coupling. The free electrons' damping isn't calculated, but taken as 0.1 eV. The transitions between bands are smeared by 0.1 eV, and their lifetimes, which would smooth peaks and dips, are left out.", "A reflectance is a flat surface's at normal incidence, and the colour is that of its mirror reflection in daylight. They and ε are means over polarisations. The film is free-standing and has that mean ε, and the sunlight is AM1.5G. The sphere is far smaller than the wavelength, and a value for a range is a mean over photon energy.", "r²SCAN misplaces the f levels of La, so the transitions from or to them are unreliable.", "The lowest plasmon is taken as the first energy at which ε₁ rises through zero with an ε₂ under 2, or under 5 if that zero is sharp. The strongest peak of energy loss can lie far higher. Over 8 eV ε₁ often grazes zero, so the plasmon can be many eV wide, and another zero could have counted. Its energy hasn't been tested against measurement."], "structure": {"cell": {"a": 5.417, "b": 7.354, "c": 8.973, "beta": 99.54}, "sites": [["La", "2e", 0.1599, 0.25, 0.0448], ["La", "2e", 0.7901, 0.25, 0.6216], ["La", "4f", 0.3314, 0.5218, 0.7229], ["Cu", "2e", 0.6432, 0.25, 0.9468], ["Al", "2e", 0.2239, 0.25, 0.4109]], "relaxed_in": "r²SCAN", "starting_structure": "a calculated one from the Alexandria database"}, "values": {"unscreened_plasma_energy_of_free_electrons_eV": 2.31, "least_unscreened_plasma_energy_over_polarisations_eV": 2.2, "polarisation_of_plasmon_and_onset": "none, as they are those of the mean ε", "lowest_plasmon_eV": 11.33, "interband_onset_eV": null, "reflectance_percent": {"450 nm": 60, "550 nm": 67, "633 nm": 66, "650 nm": 66}, "permittivity_at_633_nm": {"ε1": -11, "ε2": 24}, "interband_ε2": {"0.5 eV": 80, "0.75 eV": 58, "1 eV": 47, "1.25 eV": 41, "1.5 eV": 36, "2 eV": 23, "3 eV": 9.6, "5 eV": 4.8}, "plasmonic_quality_−ε1/ε2_at_633_nm": 0.45, "colour_CIELAB": {"L*": 85, "a*": -2, "b*": 5, "C*": 6}, "sunlight_absorbed_by_an_opaque_piece_percent": 35, "daylight_through_a_10_nm_film_percent": 21, "width_of_hyperbolic_range_eV": 0.0, "absorption_of_a_small_sphere_in_water_um2_per_um3": {"400 to 700 nm": 18, "700 to 1350 nm": 3.8}, "mean_interband_ε2_from_800_to_2500_nm": 50}, "ground_state": {"method": "r²SCAN", "program": "dft", "energy_above_hull_meV_per_atom": 41, "magnetic_order": "none"}, "notes_on_the_results": {"notes": ["The free electrons' plasma energy is 2.31 eV (2.4 along a, 2.3 perpendicular to the ab plane and 2.2 along b). With the transitions between bands, the lowest plasmon lies at 11.33 eV, where the mean ε₁ rises through zero and ε₂, with the free electrons' part, is 0.46.", "The mean ε₂ of the transitions between bands is already over 1 at 0.3 eV, the lowest energy that is looked at, so no onset is given. A clear window, in which it stays under 1 just above the plasmon, is looked for only where the plasmon lies under 5 eV.", "The absorption of a small sphere of it in water has no strong, clear peak between 0.5 and 5 eV, but rises to 108 μm² per μm³ by 5 eV. The sphere's plasmon needs ε₁ near −3.5 and a small ε₂.", "From 0.3 eV, the lowest energy that is looked at, to 1.44 eV, ε₁ is negative for one polarisation and positive for another. But to count as hyperbolic it has to be larger in size than ε₂ in both, and no such range is 0.05 eV wide. Within that stretch it comes nearest at 0.31 eV, where ε is −46 + 158i at 49° from a and 22 + 137i along b."]}, "run_times": {"this_property": ["r²SCAN single point with independent-particle optics (12 atoms, 180 k-points, 259 bands, k·p interpolation between the k-points): 2.5 min on 16 vCPUs (AMD EPYC)."]}}